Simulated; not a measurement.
{"formula": "Tl2InSnBr5", "space_group": "Cmc2_1", "property": "Bader charges", "method": {"name": "r²SCAN+rVV10, with Bader's analysis of the density", "program": "our DFT code", "known_error": "In our tests on over 100 crystals, our DFT code's and VASP's mean charges of an element differed by 0.01 e in the median, and by about 0.3 e at most, in perchlorates, where our DFT code's match a calculation with all the electrons."}, "notes": ["A Bader charge is not an oxidation state: in a salt it's usually smaller, and in an alloy it also counts how the atoms share the space.", "Our own script averages the atoms' charges, and gives any maximum of the density on a bond between two like atoms of a non-metal or metalloid to those atoms.", "The values leave out spin–orbit coupling.", "The remaining notes are on the crystal's structure and ground state.", "Without spin–orbit coupling, the gap in r²SCAN+rVV10 of a halide of Tl or Pb is typically about 10% too narrow.", "With spin–orbit coupling a gap in r²SCAN+rVV10 is usually too narrow, so it needn't be nearer the real one than the gap without."], "caution": "The crystal's structure or ground state is in some doubt; see the notes after the results.", "structure": {"cell": {"a": 4.231, "b": 19.301, "c": 15.565}, "sites": [["Tl", "4a", 0, 0.0735, 0], ["Tl", "4a", 0, 0.1341, 0.3465], ["In", "4a", 0, 0.4478, 0.1984], ["Sn", "4a", 0, 0.2417, 0.5964], ["Br", "4a", 0, 0.095, 0.5576], ["Br", "4a", 0, 0.247, -0.0434], ["Br", "4a", 0, 0.2826, 0.2263], ["Br", "4a", 0, 0.3903, 0.6627], ["Br", "4a", 0, 0.4931, 0.885]], "relaxed_in": "r²SCAN+rVV10", "starting_structure": "a calculated one from the Alexandria database"}, "values": {"mean_charges_e": {"Tl": 0.69, "In": 0.71, "Sn": 1.18, "Br": -0.65}, "mean_basin_volumes_Å3": {"Tl": 32.6, "In": 33.3, "Sn": 23.7, "Br": 37.8}}, "ground_state": {"method": "r²SCAN+rVV10", "program": "our DFT code", "energy_above_hull_meV_per_atom": 90, "magnetic_order": "none"}, "notes_on_the_results": {"notes": ["The basins leave out 2% of the cell, where the density is under 0.001 electrons per bohr³.", "The remaining notes are on the crystal's structure and ground state.", "The crystal's relaxation moved far from the starting structure."]}, "run_times": {"this_property": ["Our DFT code, r²SCAN+rVV10 single point with Bader charges (18 atoms, 80 k-points): 27 s on 16 vCPUs (Intel Xeon)."]}}